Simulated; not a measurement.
{"formula": "CaLa2S2F4", "space_group": "I4/mmm", "property": "Seebeck coefficient against doping and temperature", "of": {"carriers": "electrons"}, "method": {"name": "Boltzmann equation at a constant relaxation time, on r²SCAN's bands with spin–orbit coupling", "program": "The DFT code and BoltzTraP2 26.3.1", "known_error": "In our only tests with gaps over 1 eV in r²SCAN, on three oxides and TiCoSb, whose gaps reach 2.2 eV, it fell short of all 14 measured coefficients, typically by a third. Our checks add no k-points between the lines that a note describes, so a value can occasionally be off by several times what they show, above all where many bands cross near an edge, as in a supercell."}, "notes": ["Each mass is that of one parabolic band with as many electrons and the same conductivity or Seebeck coefficient.", "The values without an axis are for grains of all orientations side by side.", "While one sign of carrier conducts, the coefficient depends on how the relaxation time changes with energy, and not on its length. The second set of values has scattering in proportion to the density of states, which in doped crystals missed measurements by more, nearly always falling short, and sometimes had the wrong sign.", "The highest power factor is sought among the dopings of 10¹⁷ to 10²¹ per cm³ that give the coefficient the carriers' own sign, and leave the Fermi level within 0.5 eV of the gap.", "Doping only moves the Fermi level in the static crystal's bands, which is crude at 10²¹ per cm³. Phonon drag and polarons are left out, and whether the crystal can be so doped or so heated isn't calculated.", "The remaining notes are on the crystal's structure and ground state.", "The gap in r²SCAN is typically 20 to 30% too narrow, by our tests."], "caution": "Some of these results are doubtful; see the notes after them.", "values": {"net_doping_per_cm3": [1e+18, 1e+19, 1e+20, 1e+21], "seebeck_coefficient_microvolt_per_K": {"300 K": [-455, -261, -99, null], "600 K": [-542, -345, -158, null], "900 K": [-586, -388, -194, null]}, "seebeck_coefficient_with_scattering_by_density_of_states_microvolt_per_K": {"300 K": [-401, -210, -75, null], "600 K": [-501, -306, -134, null], "900 K": [-555, -358, -173, null]}, "seebeck_coefficient_by_axis_microvolt_per_K": {"a": {"300 K": [-457, -264, -102, null], "600 K": [-545, -348, -160, null], "900 K": [-588, -390, -196, null]}, "c": {"300 K": [-419, -223, -41, null], "600 K": [-479, -280, -85, null], "900 K": [-512, -314, -116, null]}}, "conductivity_over_relaxation_time_1e18_per_ohm_m_s": {"300 K": [0.048, 0.48, 4.5, null], "600 K": [0.045, 0.45, 4.4, null], "900 K": [0.043, 0.43, 4.2, null]}, "conductivity_over_relaxation_time_by_axis_1e18_per_ohm_m_s": {"a": {"300 K": [0.067, 0.67, 6.5, null], "600 K": [0.065, 0.65, 6.3, null], "900 K": [0.063, 0.63, 6.1, null]}, "c": {"300 K": [0.01, 0.099, 0.58, null], "600 K": [0.0065, 0.063, 0.43, null], "900 K": [0.0045, 0.044, 0.33, null]}}, "fermi_level_above_the_conduction_band_bottom_eV": {"300 K": [-0.07, 0.0, 0.1, null], "600 K": [-0.2, -0.08, 0.07, null], "900 K": [-0.35, -0.16, 0.04, null]}, "conductivity_mass_in_electron_masses": {"300 K": [0.58, 0.59, 0.62, null], "600 K": [0.62, 0.62, 0.65, null], "900 K": [0.65, 0.65, 0.67, null]}, "seebeck_mass_in_electron_masses": {"300 K": [0.74, 0.75, 0.77, null], "600 K": [0.73, 0.73, 0.71, null], "900 K": [0.68, 0.68, 0.66, null]}, "highest_power_factor_over_relaxation_time_1e10_W_per_m_K2_s": {"300 K": 4.7, "600 K": 11, "900 K": 16}, "doping_at_that_power_factor_per_cm3": {"300 K": 6e+19, "600 K": 1e+20, "900 K": 1e+20}, "seebeck_coefficient_at_that_power_factor_microvolt_per_K": {"300 K": -132, "600 K": -158, "900 K": -166}, "gap_of_these_bands_eV": 2.1}, "structure": {"cell": {"a": 3.995, "c": 19.458}, "sites": [["Ca", "2a", 0, 0, 0], ["La", "4e", 0, 0, 0.3482], ["S", "4e", 0, 0, 0.1956], ["F", "8g", 0, 0.5, 0.0675]], "relaxed_in": "r²SCAN", "starting_structure": "a calculated one, made by putting other elements into a structure from the Materials Project or the Crystallography Open Database and relaxing it with the learned potential PET-OMat"}, "ground_state": {"method": "r²SCAN", "program": "dft", "energy_above_hull_meV_per_atom": 5, "magnetic_order": "none"}, "notes_on_the_results": {"notes": ["The bands have a gap of 2.10 eV, against a gap of 2.15 eV without spin–orbit coupling. r²SCAN puts empty f bands too low and filled ones too high, so these results would be unreliable if the narrow f bands of La lay near a band edge, which this calculation doesn't tell.", "Within 0.3 eV of their bottom, the conduction bands have minima at the zone-boundary point k = (0, 0, 1) (one valley). Here k is in the reciprocal axes of the conventional cell. Valleys with a barrier of under 15 meV between them count as one. Where two bands cross, the interpolation can make the crossing look like a valley.", "The sums count the calculated bands' states within 1.2 eV of the band edges, with BoltzTraP2's limit on the Fermi function's argument (fd._FD_XMAX) set to 60. For the second set, our script finds the mean squared velocity at each energy in bins of 0.005 meV, on up to eight randomly shifted k-meshes.", "BoltzTraP2 interpolated the bands from 409 k-points that symmetry leaves distinct, and misses further points near the edges by about 1 meV. The crystal's lattice planes lie up to 9.7 Å apart, so each k-point near a band edge was put on a line of 16 across the zone, at right angles to those planes. As a check, the sums were repeated with lines of half as many, and with a Fourier series that is smoother from one line to the next, each time with other random shifts. That changes the given tables of Seebeck coefficients and conductivities by 1% or less, with a coefficient's size taken as at least 86 μV/K and at most 500.", "A null Seebeck coefficient at one doping is where the Fermi level would lie over 0.5 eV beyond the gap, which wasn't calculated."]}, "run_times": {"this_property": ["r²SCAN+SOC single point with band energies, 3 runs (9 atoms, 64 k-points): from 8 s (bands at 35 k-points) to 9 s (bands at 73 k-points) on 16 vCPUs (AMD EPYC), summing to 25 s.", "r²SCAN+SOC single point with band energies, 2 runs (9 atoms, 64 k-points, bands at 147 k-points): 95 s to 2.0 min each on 4 vCPUs (Intel Xeon).", "BoltzTraP2, band interpolation and Boltzmann transport, 3 runs (9 atoms, 6 bands): from 12 s (409 irreducible k-points) to 13 s (225 irreducible k-points) on 4 vCPUs (AMD EPYC), summing to 38 s.", "BoltzTraP2, band interpolation and search for valleys (9 atoms, 6 bands, 121 irreducible k-points): 4 s on 4 vCPUs (AMD EPYC).", "Together these used 24 vCPU-minutes."]}}